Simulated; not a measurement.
{"formula": "BaMg2Pt", "space_group": "Cmcm", "property": "relaxed structure and formation energy", "method": {"name": "r²SCAN", "program": "our DFT code", "known_error": "On alloys and other crystals with few anions or none in our tests, it missed measured formation enthalpies by 0.05 eV per atom and volumes by 1.5% on average. Its competing phases and elements may have used any of our builds. Put on one zero, their energies agreed within 0.13 meV per atom in nine of ten, but about one magnetic run in fifty ended in another state."}, "notes": ["A learned potential took the relaxation's first steps, and DFT finished it. No distortion of lower symmetry was looked for, except any that an order of spins or orbitals brings, so the crystal may be unstable against one.", "The values with spin–orbit coupling rest on a further run, with no atom moved. All the others leave it out. In our tests on six compounds, our DFT code and VASP differed by 0.01 eV per atom on average in the coupling's effect on the formation energy.", "The hull is built from a list of measured and predicted phases of these elements, in the same method. Most of those were relaxed by a learned potential and then loosely by DFT, which in a few left the potential's cell as it was.", "In our tests the cohesive energies of 22 transition metals missed by 0.4 eV per atom on average, and a compound carries its elements' errors in proportion.", "The states at the Fermi level are averaged over about 0.1 eV.", "The formation energy is relative to bcc Ba, hcp Mg and fcc Pt.", "Our list of phases has no other structure of this formula, so none was compared."], "values": {"formation_energy_eV_per_atom": -0.619, "energy_above_hull_meV_per_atom": 0, "cohesive_energy_eV_per_atom": 3.4, "band_gap_eV": 0.0, "states_at_fermi_level_per_eV_per_atom": 0.55, "unenhanced_sommerfeld_coefficient_mJ_per_K2_per_mol_of_atoms": 1.28, "density_g_per_cm3": 5.89, "volume_Å3_per_atom": 26.84, "magnetic_order": "none", "formation_energy_with_spin_orbit_eV_per_atom": -0.598, "band_gap_with_spin_orbit_eV": 0.0, "states_at_fermi_level_with_spin_orbit_per_eV_per_atom": 0.53, "dimensions_of_bonding": 3, "is_polar": false, "nearest_neighbours_Å": {"Mg–Pt": 2.75, "Ba–Pt": 3.26}, "neighbours": {"Ba": "3 Pt (1 at 3.26 and 2 at 3.47 Å), 10 Mg (2 at 3.59, 4 at 3.72 and 4 at 3.80 Å) and 2 Ba at 4.24 Å", "Mg": "3 Pt (2 at 2.75 and 1 at 2.80 Å), 3 Mg (2 at 2.98 and 1 at 3.05 Å) and 5 Ba (1 at 3.59, 2 at 3.72 and 2 at 3.80 Å)", "Pt": "6 Mg (4 at 2.75 and 2 at 2.80 Å) and 3 Ba (1 at 3.26 and 2 at 3.47 Å)"}, "lowest_mixture_of_other_formulas": [{"formula": "Mg3Pt", "space_group": "P6_3cm", "share_of_atoms": 0.667, "formation_energy_eV_per_atom": -0.62, "structure_is_from": "the Materials Project"}, {"formula": "Ba3Pt", "space_group": "R-3", "share_of_atoms": 0.333, "formation_energy_eV_per_atom": -0.579, "structure_is_from": "our own calculations"}], "energy_above_that_mixture_meV_per_atom": -13}, "structure": {"cell": {"a": 4.43, "b": 11.879, "c": 8.161}, "sites": [["Ba", "4c", 0, 0.0479, 0.25], ["Mg", "8f", 0, 0.3219, 0.0633], ["Pt", "4c", 0, 0.7731, 0.25]], "relaxed_in": "r²SCAN", "before_relaxation": {"source": "a calculated one, made by putting other elements into a structure from the Materials Project or the Crystallography Open Database and relaxing it with the learned potential PET-OMat", "space_group": "Cmcm", "cell": {"a": 4.463, "b": 11.803, "c": 8.273}, "sites": [["Ba", "4c", 0, 0.048, 0.25], ["Mg", "8f", 0, 0.323, 0.0632], ["Pt", "4c", 0, 0.7696, 0.25]]}}, "notes_on_the_results": {"notes": ["The relaxed crystal is itself among the listed phases, one from OQMD.", "No moments survive from a start with parallel spins."]}, "run_times": {"relaxation_and_ground_state": ["The learned potential PET-MAD, first guess at the structure, which DFT may not use (8 atoms): 13 s on 4 vCPUs (AMD EPYC).", "Our DFT code, r²SCAN single point, 4 runs (8 atoms): from 11 s (144 k-points, light settings) to 21 s (144 k-points, spin-polarised, light settings) on 4 vCPUs (AMD EPYC), summing to 68 s.", "Our DFT code, r²SCAN relaxation (8 atoms, 240 k-points, 4 steps): 9 s on 16 vCPUs (AMD EPYC).", "Our DFT code, r²SCAN single point with band energies (8 atoms, 240 k-points, bands at 172 k-points): 9 s on 16 vCPUs (AMD EPYC).", "Our DFT code, r²SCAN single point with density of states (8 atoms, 96 k-points, 768-point k-mesh for the density of states): 10 s on 16 vCPUs (AMD EPYC).", "Our DFT code, r²SCAN+SOC single point with density of states (8 atoms, 96 k-points, 768-point k-mesh for the density of states): 23 s on 16 vCPUs (AMD EPYC).", "Together these used 19 vCPU-minutes."]}}